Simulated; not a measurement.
{"formula": "CsCuAlF6", "space_group": "Pnma", "property": "dielectric response", "method": {"name": "r²SCAN finite displacements for the vibrations and the Born charges, by forces and Berry phases, and HSE06 perturbation theory for the electronic permittivity, at 0 K, in its magnetic order", "program": "dft", "known_error": "In our tests of this method on magnetic insulators in which HSE06 gave a value, most of them with a U, the electronic permittivity was typically 5% from the measured one (12 crystals, whose mean errors reached 10%), and the static one typically 7% (15, many measured at room temperature, whose mean errors reached 21%)."}, "notes": ["Perturbation theory here doesn't take r²SCAN with spin, so the electronic permittivity is HSE06's, on the same structure.", "The indices and the reflectance, at normal incidence, hold well below the gap and above the vibrations, and the polarisability is by Clausius and Mossotti's relation. A single permittivity is a mean over directions, and the single index and the reflectance follow from the mean electronic permittivity. The principal indices are listed lowest first, and the birefringence is their spread.", "Tensors have x along a and y in the plane of a and b, and a Born tensor is that of the atom at its site's listed position, with a row for each direction of the field. An element's sites are numbered in the structure's order.", "The listed frequencies are harmonic, at Γ and transverse, with each degenerate set given once, and a negative one is imaginary. Stability away from Γ wasn't calculated.", "The remaining notes are on the crystal's structure and ground state.", "r²SCAN can choose the wrong magnetic order, or give one to a crystal that really has none."], "caution": "Some of these results are doubtful; see the notes after them.", "structure": {"cell": {"a": 6.987, "b": 7.144, "c": 10.174}, "sites": [["Cs", "4c", 0.0111, 0.25, 0.3711], ["Cu", "4c", 0.2212, 0.25, 0.7434], ["Al", "4a", 0, 0, 0], ["F", "4c", 0.0357, 0.25, 0.0379], ["F", "4c", 0.467, 0.25, 0.8214], ["F", "8d", 0.1504, 0.0204, 0.8578], ["F", "8d", 0.2065, 0.5529, 0.0976]], "relaxed_in": "r²SCAN", "starting_structure": "a calculated one from the Materials Project"}, "values": {"static_permittivity": null, "electronic_permittivity": 2.18, "ionic_permittivity": null, "refractive_index": 1.48, "principal_refractive_indices": [1.465, 1.469, 1.496], "birefringence": 0.031, "reflectance_below_the_gap": 0.037, "electronic_polarisability_Å3_per_formula_unit": 8.56, "static_permittivity_tensor": null, "electronic_permittivity_tensor": [[2.24, 0, 0], [0, 2.16, 0], [0, 0, 2.15]], "born_charges_e": [{"site": "Cs", "mean": 1.35, "tensor": [[1.36, 0, 0.04], [0, 1.38, 0], [0.04, 0, 1.3]]}, {"site": "Cu", "mean": 2.18, "tensor": [[2.48, 0, 0.21], [0, 2.08, 0], [-0.05, 0, 1.98]]}, {"site": "Al", "mean": 3.01, "tensor": [[2.99, -0.06, -0.04], [0.01, 2.98, -0.2], [0.05, -0.02, 3.07]]}, {"site": "F1", "mean": -1.1, "tensor": [[-0.82, 0, -0.01], [0, -1.61, 0], [-0.03, 0, -0.88]]}, {"site": "F2", "mean": -1.05, "tensor": [[-1.75, 0, -0.06], [0, -0.6, 0], [-0.03, 0, -0.79]]}, {"site": "F3", "mean": -1.1, "tensor": [[-0.99, -0.05, 0.24], [-0.07, -1.1, 0.24], [0.25, 0.19, -1.21]]}, {"site": "F4", "mean": -1.09, "tensor": [[-1.13, -0.09, -0.23], [-0.09, -1.01, -0.22], [-0.28, -0.2, -1.13]]}], "infrared_active_frequencies_cm-1": [55, 55, 65, 70, 73, 115, 125, 134, 141, 147, 159, 165, 174, 211, 221, 223, 226, 231, 246, 256, 266, 267, 287, 311, 324, 325, 353, 364, 389, 400, 403, 419, 425, 489, 516, 549, 560, 566, 572, 606, 608, 617, 654, 690], "permittivity_that_each_adds": null, "other_optical_frequencies_cm-1": [-45, 47, 47, 55, 57, 59, 62, 64, 69, 93, 95, 96, 105, 125, 126, 127, 138, 140, 156, 158, 168, 170, 173, 180, 184, 201, 203, 214, 227, 232, 241, 257, 264, 279, 317, 319, 329, 330, 334, 342, 344, 346, 350, 368, 378, 396, 402, 403, 410, 423, 437, 440, 518, 533, 550, 564, 566, 571, 599, 610, 617], "highest_polar_longitudinal_frequency_cm-1": 700}, "ground_state": {"method": "r²SCAN", "program": "dft", "energy_above_hull_meV_per_atom": 0, "magnetic_order": "antiferromagnetic"}, "notes_on_the_results": {"notes": ["The static permittivity is too unsure to count as a result. A vibration at Γ is imaginary, at 45i cm⁻¹, so in r²SCAN the crystal would distort, unless zero-point motion or heat holds it. The ions' response holds only at a minimum. Moving the atoms along the vibration at 45i cm⁻¹ would lower the space group to P2_12_12_1. As calculated, the static permittivity would be 5.71 along a, 6.73 along b and 7.56 along c, with a mean of 6.67.", "The lowest optical vibration's kinetic energy is 70% F, 17% Al and 14% Cs, and the highest one's 57% Al and 43% F.", "By site, the lowest vibration's kinetic energy is 30% F4, 27% F3, 17% Al, 14% Cs and 12% F1.", "Where the gap without exact exchange is narrow or closed, as it is here, HSE06's electronic permittivity can be far off.", "The structure's symmetry forbids piezoelectricity.", "For comparison, the crystal was relaxed again and calculated wholly in PBEsol, with a U of 7 eV on Cu. Its volume there is 0.2% smaller. Its gap on the k-mesh is then 3.33 eV. That gives a mean electronic permittivity of 2.37 and no firm static one, with the lowest vibration at 44i cm⁻¹. That relaxation, and any run in PBEsol with phonons or Berry phases, count in this record's times, but not in its values.", "The remaining notes are on the crystal's structure and ground state.", "Without a U, the gap in r²SCAN of a compound with moments on an open d shell can be several times too narrow."]}, "run_times": {"this_property": ["r²SCAN finite-difference Γ-point phonons with their ground state (36 atoms, 75 k-points, spin-polarised): 54 min on 16 vCPUs (Intel Xeon).", "r²SCAN single point with Berry-phase polarisation, 32 runs (36 atoms, 144 k-points, spin-polarised): 58 s to 4.5 min each on 16 vCPUs, summing to 79 min.", "HSE06 single point (36 atoms, 24 k-points, spin-polarised): 9.2 min on 16 vCPUs (Intel Xeon).", "HSE06 DFPT permittivity and Born charges with their ground state (36 atoms, 24 k-points, further k-points of its own for the field's response, spin-polarised): 19 min on 32 vCPUs (Intel Xeon).", "PBEsol+U single point, 2 runs (36 atoms, 24 k-points, spin-polarised): 49 to 59 s each on 4 vCPUs (AMD EPYC).", "PBEsol+U single point (36 atoms, 72 k-points, spin-polarised): 39 s on 16 vCPUs (AMD EPYC).", "PBEsol+U search for the lowest filling of the orbitals (36 atoms, 8 k-points, spin-polarised, light settings): 3.0 min on 4 vCPUs (AMD EPYC).", "PBEsol+U relaxation (36 atoms, 24 k-points, spin-polarised, 6 steps): 35 s on 16 vCPUs (AMD EPYC).", "PBEsol+U single point with band energies, 3 runs (36 atoms, 72 k-points, spin-polarised): from 39 s (bands at 8 k-points) to 52 s (bands at 56 k-points) on 16 vCPUs (AMD EPYC), summing to 2.2 min.", "PBEsol+U DFPT Γ-point phonons, permittivity and Born charges with their ground state (36 atoms, 24 k-points, further k-points of its own for the field's response, spin-polarised): 6.3 min on 16 vCPUs (Intel Xeon).", "Together these used 51 vCPU-hours."]}}